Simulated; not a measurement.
{"formula": "Zr2Ga", "space_group": "P-62m", "property": "magnetic moments under pressure", "method": {"name": "r²SCAN, from cells of slightly less and more volume with the shape and atoms relaxed, at 0 K", "program": "dft", "known_error": "In our tests of r²SCAN on three strongly magnetic metals, the net moment's fall with pressure was within 12% of the measured one in two of them, but three times too small in YFe₂, and in 29 crystals whose d ln m/d ln V was 1 or more, another meta-GGA found no magnetic order in half, and typically differed by a factor of two in the rest."}, "caution": "The crystal's structure or ground state is in some doubt; see the notes after the results.", "structure": {"cell": {"a": 7.553, "c": 3.769}, "sites": [["Zr", "3f", 0.4021, 0, 0], ["Zr", "3g", 0.7357, 0, 0.5], ["Ga", "1a", 0, 0, 0], ["Ga", "2d", "1/3", "2/3", 0.5]], "relaxed_in": "r²SCAN", "starting_structure": "a calculated one from the Alexandria database"}, "values": {"log_moment_slope_with_log_volume": 3.07, "hydrostatic_bulk_modulus_GPa": 110}, "ground_state": {"method": "r²SCAN", "program": "dft", "energy_above_hull_meV_per_atom": 27, "magnetic_order": "antiferromagnetic"}, "notes_on_the_results": {"notes": ["With 2% less and more volume (steps of 0.02 in ln V), and the shape and atoms relaxed, in the same magnetic order, the pressure changes by +2.28 and −2.12 GPa, which is a bulk modulus of 110 GPa. Each 1% of volume changes a by 0.30% and c by 0.39%.", "The integral of the spin density's size, which is 0.27 μB per atom, changes by −6.22% when squeezed and by +6.07% when stretched, so d ln m/d ln V is 3.07.", "The remaining notes are on the crystal's structure and ground state.", "The crystal lies 27 meV per atom above another structure of this formula, a measured one (COD 1524521) in space group I4/mcm.", "DFT often gives a metal weak moments that the real one lacks, so this one's may not be real."]}, "run_times": {"this_property": ["r²SCAN relaxation in a fixed cell, 6 runs (18 atoms, 7×7×7 k-mesh, spin-polarised): from 2.5 min (1 step) to 5.9 min (3 steps) on 16 vCPUs (Intel Xeon), summing to 26 min."]}}